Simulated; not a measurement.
{"property": "migration barrier of a dopant or an impurity", "host": "Al", "host_structure": "fcc", "guest": "V", "defect": "V on a site of Al, paired with a vacancy of Al", "definition": "The highest point of the lowest path that was found on which the guest can travel without end in at least one direction, counted from the defect's lowest form (a form is a relaxed local minimum). As for diffusion in equilibrium, the path needn't pass through that form, though a guest that starts there has to get out of it first. Only paths on which the vacancy stays within 4.0 Å of the guest's site count, so the path has any way that the vacancy needs round the guest as well as their exchange. It leaves out the energy to form the vacancy.", "method": "Plane-wave PAW DFT in our DFT code, on the host's r²SCAN lattice, with the supercell fixed and all atoms free. Forms were relaxed from many starts and joined by climbing-image elastic bands, in r²SCAN at 420 eV, in 108 sites with 3×3×3 k-points. In all it took 9 relaxations and 7 bands in r²SCAN. r²SCAN's barrier is from single points on the deciding structures, at 520 eV with 6×6×6 k-points. The moments were free, from one start in which none was reversed. There is no zero-point, thermal, spin–orbit or added dispersion term.", "known_errors": "r²SCAN missed 10 measured activation energies of solutes in Cu and Al by 0.23 eV on average (at worst 0.56 too low). No other host was checked. The search can miss a lower form or path. A second one, with other random starts and twice the effort, moved 3 of 97 barriers by over 0.1 eV. VASP, on the same structures, came within 0.02 eV of 18 r²SCAN barriers of closed-shell defects in hosts with a gap, on average, and 0.11 at worst.", "migration_barrier_eV": {"r2SCAN": 1.81}, "r2SCAN_barrier_is_for_travel": "in all three dimensions", "highest_hop_in_which_the_guest_moves": {"top_over_the_lowest_form_eV": {"r2SCAN": 1.81}, "top_over_its_own_lower_end_in_r2SCAN_as_relaxed_eV": 1.54}, "diffusion_by_thermal_vacancies": {"about": "The activation energy is the formation energy, less the binding (positive if they attract), plus the migration barrier, all in r²SCAN.", "r2SCAN_vacancy_formation_eV": 0.79, "r2SCAN_binding_of_the_lowest_pair_eV": 0.08, "r2SCAN_activation_energy_eV": 2.52}, "directions": {"about": "These are r²SCAN's as relaxed, and those by extent count from form A. Directions and planes are in the conventional cell, and stand for their equivalents, which together may span more dimensions than one path does. All but the lowest had a lighter search, and so are upper bounds.", "r2SCAN_barriers_by_extent_of_travel_eV": {"in all three dimensions": 1.84}}, "path": {"about": "Structures and energies here are r²SCAN's as relaxed, before the final single points, and energies count from form A. A letter stands for all of a form's copies by symmetry, and a hop may be taken either way. Up to five of the lowest forms are listed, with those on the path. Other atoms than those named may lie well off their sites.", "forms": {"A": {"r2SCAN_energy_eV": 0.0, "is": "V on a site of Al, with a site of Al empty 4.0 Å from its own. Nearest to the guest are 12 Al at 2.76 to 2.79 Å."}, "B": {"r2SCAN_energy_eV": 0.3, "is": "V on a site of Al, with a site of Al empty 2.8 Å from its own. Nearest to the guest are 11 Al at 2.73 to 2.77 Å."}}, "hops": [{"hop": 1, "between": ["B", "A"], "largest_moves": "Al by 2.8 Å", "r2SCAN_energies_along_it_eV": [0.3, 0.47, 0.76, 0.98, 0.86, 0.45, 0.13, 0.0]}, {"hop": 2, "between": ["B", "B"], "largest_moves": "V by 3.0 Å", "r2SCAN_energies_along_it_eV": [0.3, 0.59, 1.47, 1.84, 1.59, 1.02, 0.48, 0.3], "is_the_highest": true}], "a_sequence_of_hops_that_repeats": [1, 2, 1], "at_the_highest_saddle": "Nearest to the guest are 4 Al at 2.59 Å and 4 Al at 3.00 Å."}, "r2SCAN_as_relaxed_by_sites_in_the_supercell_eV": {"108": 1.84}, "structures": {"about": "The cells are the host's r²SCAN ones. The atoms are those within 4.5 Å of the guest, in Å from it, as r²SCAN relaxed them. The saddle needn't lie beside the lowest form.", "space_group": "Fm-3m (225)", "conventional_cell_ang": [[3.992, 0.0, 0.0], [0.0, 3.992, 0.0], [0.0, 0.0, 3.992]], "supercell_ang": [[0.0, 0.0, 11.975], [11.975, 0.0, 0.0], [0.0, 11.975, 0.0]], "lowest_form": ["V 0.00 0.00 0.00", "Al -1.95 -1.95 0.00", "Al -1.95 1.95 0.00", "Al -1.95 0.00 1.95", "Al -1.95 0.00 -1.95", "Al 0.03 -1.96 -1.96", "Al 0.03 -1.96 1.96", "Al 0.03 1.96 -1.96", "Al 0.03 1.96 1.96", "Al 1.98 -1.96 0.00", "Al 1.98 1.96 0.00", "Al 1.98 0.00 -1.96", "Al 1.98 0.00 1.96", "Al 0.02 -4.00 0.00", "Al 0.02 0.00 4.00", "Al 0.02 0.00 -4.00", "Al 0.02 4.00 0.00", "Al 4.04 0.00 0.00"], "highest_saddle": ["V 0.00 0.00 0.00", "Al -1.01 1.01 2.16", "Al -1.01 1.01 -2.16", "Al 1.01 -1.01 2.16", "Al 1.01 -1.01 -2.16", "Al -0.92 2.85 0.00", "Al -2.85 0.92 0.00", "Al 2.85 -0.92 0.00", "Al 0.92 -2.85 0.00", "Al 1.01 2.95 -1.98", "Al 1.01 2.95 1.98", "Al -2.95 -1.01 1.98", "Al -2.95 -1.01 -1.98", "Al 2.95 1.01 1.98", "Al -1.01 -2.95 1.98", "Al -1.01 -2.95 -1.98", "Al 2.95 1.01 -1.98", "Al 2.97 2.97 0.00", "Al -2.97 -2.97 0.00", "Al 1.02 1.02 4.06", "Al 1.02 1.02 -4.06", "Al -1.02 -1.02 4.06", "Al -1.02 -1.02 -4.06"]}, "warnings_in_any_run_including_those_set_aside": {"cutoff_below_recommended": "The cutoff of 420 eV is below the recommended 500 eV."}, "run_times": ["a stretch of the search, which is many r²SCAN relaxations and elastic bands, in our DFT code (107 atoms): 5,624 s on 32 vCPUs (AMD EPYC).", "r²SCAN single point, at the higher cutoff and on the finer mesh, in our DFT code, 3 runs (107 atoms): 82 to 161 s each on 16 vCPUs (AMD EPYC).", "r²SCAN single point, at the higher cutoff and on the finer mesh, in our DFT code, 6 runs (107 atoms): 437 to 804 s each on 32 vCPUs (AMD EPYC, Intel Xeon).", "r²SCAN relaxation and single point of a cell without the pair, in our DFT code, 3 runs (107 to 108 atoms): 322 to 530 s each on 16 vCPUs (AMD EPYC).", "r²SCAN relaxation and single point of a cell without the pair, in our DFT code, 2 runs (108 atoms): 595 to 630 s each on 32 vCPUs (AMD EPYC, Intel Xeon)."]}